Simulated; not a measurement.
{"material": "amorphous Sb₂₇Ge₈Se₅₇Te₈", "nominal_atomic_percent": {"Ge": 8.0, "Sb": 27.0, "Se": 57.0, "Te": 8.0}, "how_its_cells_were_made": "A learned potential (a NEP) cooled 6 melts of about 100 atoms (starting temperature 1200 K) at 0.7 K/ps, under 0.3 GPa, and another, PET-MAD, annealed them. VASP, in r²SCAN+rVV10 without spin, then relaxed each glass's atoms and volume at 0 K. The melts were cooled under a load, which was chosen to bring six trial glasses near their measured densities. So fast a quench leaves more disorder than a real glass has, and the composition may really crystallise or unmix.", "cell": "Number 2 of 6. One cell's values scatter about the glass's.", "atoms_in_the_cell": {"Ge": 8, "Sb": 28, "Se": 58, "Te": 8}, "structure": {"method": "A learned potential's quench, last relaxed in r²SCAN+rVV10 by our DFT code.", "cubic_cell_side_angstrom": 14.672, "positions_angstrom": {"Ge": [[10.84, 1.81, 5.19], [13.97, 6.79, 14.41], [8.43, 3.78, 3.27], [1.42, 12.48, 3.81], [8.04, 4.54, 12.31], [12.67, 14.61, 9.58], [11.52, 3.02, 8.02], [8.49, 13.01, 12.01]], "Sb": [[0.94, 4.91, 6.15], [12.41, 7.64, 7.12], [13.81, 12.78, 6.92], [0.32, 14.53, 1.41], [11.09, 10.98, 10.37], [8.05, 13.85, 6.08], [13.14, 7.85, 11.0], [8.65, 5.28, 9.09], [2.78, 0.94, 10.67], [10.05, 8.94, 4.38], [6.28, 0.55, 13.38], [8.12, 0.25, 2.4], [0.89, 11.7, 10.41], [5.75, 1.72, 7.74], [4.09, 5.59, 11.85], [12.0, 12.53, 14.65], [11.33, 9.03, 0.57], [3.87, 7.41, 8.3], [0.68, 3.27, 13.16], [2.66, 10.46, 6.38], [6.6, 8.66, 5.97], [6.44, 6.42, 1.54], [4.32, 10.89, 10.86], [2.23, 4.42, 2.26], [11.78, 1.14, 13.11], [13.88, 7.29, 3.3], [2.5, 8.94, 13.31], [3.7, 1.7, 4.27]], "Se": [[8.77, 11.36, 6.59], [1.87, 6.28, 4.13], [7.79, 6.02, 3.75], [13.77, 5.23, 1.52], [11.45, 13.52, 7.91], [13.14, 5.64, 5.34], [5.87, 4.25, 13.22], [6.19, 12.71, 12.57], [9.39, 10.82, 12.37], [13.19, 10.2, 12.05], [7.01, 13.05, 3.82], [1.57, 10.1, 3.93], [5.13, 10.76, 5.61], [11.15, 11.16, 2.08], [2.27, 13.0, 5.98], [2.86, 2.56, 14.39], [10.58, 14.38, 4.31], [14.45, 0.93, 12.75], [4.89, 6.69, 6.05], [9.07, 14.51, 13.73], [10.76, 3.59, 3.59], [1.26, 6.83, 7.85], [1.1, 6.55, 12.91], [2.98, 11.85, 12.84], [5.2, 1.71, 10.28], [1.24, 2.42, 3.72], [5.75, 0.08, 1.16], [8.87, 13.86, 9.88], [1.86, 3.39, 10.86], [10.91, 8.42, 9.74], [3.28, 0.43, 13.3], [2.92, 7.17, 1.03], [4.93, 5.29, 9.41], [9.44, 2.35, 7.11], [12.94, 2.22, 6.29], [7.26, 1.98, 4.29], [5.63, 13.89, 7.19], [7.81, 3.2, 1.03], [14.3, 10.61, 8.29], [4.61, 3.89, 3.15], [12.22, 13.56, 11.69], [2.07, 9.27, 10.61], [11.1, 7.28, 2.57], [11.37, 5.26, 8.88], [14.04, 8.95, 0.72], [12.39, 2.24, 10.05], [0.2, 14.34, 8.75], [10.03, 7.11, 6.2], [3.41, 2.4, 6.81], [8.5, 6.62, 11.32], [11.9, 0.27, 0.95], [8.49, 3.07, 10.51], [12.03, 6.53, 13.04], [4.86, 8.06, 12.51], [13.98, 13.55, 3.64], [14.55, 12.28, 0.16], [2.69, 13.48, 2.11], [3.13, 12.42, 9.11]], "Te": [[4.98, 10.68, 1.2], [9.7, 4.24, 14.33], [7.65, 10.62, 1.69], [6.98, 8.47, 8.72], [8.15, 11.19, 9.06], [12.58, 9.82, 5.22], [4.49, 8.33, 2.66], [8.08, 8.29, 0.15]]}}, "density": {"method": "The volume that VASP's r²SCAN+rVV10 gave after the learned potential's quench.", "known_error": "It was about 4% under the measured density in 32 chalcogenide glasses and films.", "g_per_cm3": 5.04}, "thermal_conductivity": {"method": "Calculated by the harmonic theory of Allen and Feldman, in r²SCAN+rVV10 without spin, by our plane-wave PAW DFT code. That relaxed the cell's atoms again at its volume, to 0.003 eV/Å, and found its force constants by perturbation theory, at 300 eV and Γ. They were interpolated to 4×4×4 wavevectors, with the long-ranged forces of the Born charges. A mode's diffusivity sums its couplings to the others by the heat flux, and we gave that sum's delta function a Gaussian's standard deviation of 0.33 meV, which is four spacings of the lower half of the modes. The modes have Bose–Einstein statistics, and the structure is frozen at every temperature. Anharmonicity, the long free paths of sound waves, any electrons' heat and a film's interfaces are left out.", "known_error": "It usually reads low, and it failed its check on changes. For about 35 chalcogenide glasses and films at room temperature, it gave a median of about 0.75 of the measured value, and 0.6 to 1.15 for eight in ten. Most bulk selenides read about 0.7, as did Ge₂Sb₂Te₅, the best-measured film, while one laboratory's films and two Te-rich glasses mostly read high. It followed the changes among bulk Ge–Ga–Se glasses, but among like tellurides it did worse than assuming none. Other temperatures are unchecked, and many such glasses soften or crystallise below 600 K.", "cautions": ["Some of these results are doubtful; see the notes after them."], "at_300_k_w_per_m_k": 0.155, "along_x_y_and_z_at_300_k_w_per_m_k": [0.157, 0.136, 0.173], "by_temperature_w_per_m_k": {"100 K": 0.141, "150 K": 0.149, "200 K": 0.153, "250 K": 0.154, "300 K": 0.155, "400 K": 0.156, "500 K": 0.156, "600 K": 0.157}, "notes_on_the_results": {"cautions": ["In this cell, some interpolated modes away from Γ are imaginary, and are left out."]}}, "dielectric_response": {"method": "Perturbation theory in r²SCAN+rVV10 by our DFT code, on one shifted k-point, with the ions' part from the harmonic modes at Γ. One soft mode can dominate that part in a cell.", "known_error": "These weren't checked against measurements, and defect levels in a quenched cell's gap can inflate them. In 99 chalcogenide cells the electronic constant was a median 6% above that of a method in VASP, and the static one 9%. In this cell, the program warned that the k-points may be too few for this response.", "electronic_dielectric_constant": 9.96, "static_dielectric_constant": 25.3, "mean_born_charges_e": {"Ge": 2.64, "Sb": 3.17, "Se": -1.88, "Te": -0.13}}, "run_times": ["r²SCAN+rVV10 relaxation, perturbation theory with a field and Allen–Feldman sums in our DFT code (102 atoms): 1,292 s on 16 vCPUs (AMD EPYC)."]}